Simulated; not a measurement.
{"formula": "Zr7S12", "space_group": "P-1", "property": "surface energy and work function", "of": {"face": "(0 0 1)", "terminations": ["half a plane of Zr, with 6 S at 1.34 Å and 6 Zr at 2.84 Å beneath it as cut", "half a plane of Zr, with 6 S at 1.73 Å beneath it as cut"]}, "method": {"name": "r²SCAN on a slab", "program": "dft", "known_error": "In our r²SCAN tests, work functions were 0.2 eV too low on average and up to 0.7 (37 faces of 16 crystals), and five elements' mean surface energies within 21% of measurement; compounds' are untested."}, "notes": ["The surface stress is rough: in our test on one face of a metal, it went from 0.8 to 1.9 N/m with the mesh and the thickness.", "The cut leaves half of one plane on each side, and a face that ends in a whole plane can have very different values.", "The cut breaks 4.3 Zr–S (2.49 to 2.70 Å) bonds per nm², for the two new faces together.", "The slab's two sides differ, so its energy and stress are their means, and any pair of numbers is in the order of the terminations.", "The slab is bare and stoichiometric. A learned potential (PET-OMat) chose its cut and starting positions, from which r²SCAN relaxed it, with its middle held. A reconstruction may have been missed, and no other thickness was tried."], "values": {"mean_surface_energy_J_per_m2": 0.41, "work_function_eV": [4.14, 4.14], "mean_tensile_surface_stress_averaged_over_directions_N_per_m": -0.4, "outer_atoms_move_out_from_slab_middle_A": [{"Zr": -0.32}, {"Zr": -0.56}]}, "structure": {"cell": {"a": 7.314, "b": 9.64, "c": 12.302, "alpha": 80.42, "beta": 89.78, "gamma": 79.12}, "sites": [["Zr", "1a", 0, 0, 0], ["Zr", "1d", 0.5, 0, 0], ["Zr", "2i", 0.0787, 0.6673, 0.4964], ["Zr", "2i", 0.1688, 0.3264, 0.9979], ["Zr", "2i", 0.2527, 1.0034, 0.5008], ["Zr", "2i", 0.3184, 0.7253, 0.7342], ["Zr", "2i", 0.3344, 0.6669, 0.0116], ["Zr", "2i", 0.4185, 0.3392, 0.4985], ["S", "2i", 0.0301, 0.8635, 0.6264], ["S", "2i", 0.0578, 0.7524, 0.1242], ["S", "2i", 0.1109, 0.5846, 0.8796], ["S", "2i", 0.1311, 0.4704, 0.3781], ["S", "2i", 0.2011, 0.1964, 0.6212], ["S", "2i", 0.2287, 0.0841, 0.1206], ["S", "2i", 0.273, 0.9118, 0.8759], ["S", "2i", 0.2995, 0.8029, 0.383], ["S", "2i", 0.3639, 0.5223, 0.6289], ["S", "2i", 0.4027, 0.4107, 0.1259], ["S", "2i", 0.4341, 0.2487, 0.875], ["S", "2i", 0.4621, 0.1372, 0.3726]], "relaxed_in": "r²SCAN", "starting_structure": "a guess, made by putting other elements into another crystal's structure, and relaxing or resizing it with learned potentials", "slab": {"atoms": 76, "thickness_A": 12.1, "surface_cell": {"a": 9.64, "b": 14.63, "gamma": 100.9}}}, "ground_state": {"method": "r²SCAN", "program": "dft", "energy_above_hull_meV_per_atom": 10, "magnetic_order": "none"}, "notes_on_the_results": {"notes": ["Another cut of this face gives 0.36 J/m², as the mean of its two sides."]}, "run_times": {"this_property": ["The learned potential PET-OMat, first guess at the structure, which DFT may not use (38 atoms): 12 s on 4 vCPUs (AMD EPYC).", "The learned potential PET-OMat, screening and relaxations of candidate slabs, 4 runs: from 68 s (at most 112 atoms, 1 face) to 6.5 min (at most 200 atoms, 3 faces) on 16 vCPUs (AMD EPYC), summing to 14 min.", "r²SCAN relaxation in a fixed cell, 4 runs (cell with vacuum): from 53 s (38 atoms, 20 k-points, 7 steps) to 2.6 min (76 atoms, 15 k-points, 7 steps) on 16 vCPUs (AMD EPYC), summing to 7.3 min.", "r²SCAN single point, 8 runs: from 59 s (38 atoms, 48 k-points, cell with vacuum) to 3.0 min (76 atoms, 144 k-points) on 16 vCPUs (AMD EPYC), summing to 15 min.", "Together these used 9.9 vCPU-hours.", "These runs were for 4 cuts of its faces together."]}}